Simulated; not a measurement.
{"material": "amorphous Zr₆₃Ti₂₄Al₁₃", "family": "amorphous metals", "design": {"base": "Zr", "second": "Ti", "second_percent": 24, "third": "Al", "third_percent": 13, "fourth": null, "fourth_percent": 0}, "nominal_atomic_percent": {"Al": 13.0, "Ti": 24.0, "Zr": 63.0}, "method": "One cell of this glass, which learned potentials quenched from the melt and DFT then relaxed. One cell's values scatter about the glass's. So fast a quench leaves more disorder than a real glass has, and the composition may really crystallise or unmix. VASP then calculated the cells in r²SCAN at one k-point, without spin. A cell counts as relaxed if no force is over 0.15 eV/Å. For the moduli, our DFT code relaxed the atoms of this cell further, to a tolerance of 0.01 eV/Å, in r²SCAN at one k-point, at VASP's volume and with spin treated as in VASP. Atoms moved by up to 0.55 Å, so the moduli are of a slightly different structure from the other values'. Our DFT code then relaxed the atoms again under each of six strains, at ±1%. A cell gives no moduli if an atom then moves by over 0.15 Å. One k-point is coarse for a metal, so a finer mesh could move the moduli either way. The moduli are Voigt's averages, an upper bound. Neighbours are counted within the mean of their solid-angle shells, and their means are over the atoms. The mean bond length averages each kind of bond's median. The formation energy is from the elements' crystals and molecules, whose runs had their own cutoff and k-meshes, with no correction.", "check_against_measurements": {"summary": "Against measurements on amorphous metals, this method's mean error, and its root-mean-square error in a change, were: density 3% high and 9% (31 cases); Young's modulus 9% low and 17% (58 cases, and 2 with no value). Over amorphous materials of all sorts, they were 1% high and 2% for 50 bond lengths, and 1% high and 13% for 53 coordination numbers. No formation energy or thermal conductivity was compared. Magnetisations were compared almost only for alloys rich in Fe, Co and Ni. The spins start parallel, so a dilute alloy can keep a moment here and really be no ferromagnet, as Co₄₅Y₅₅ did, with 0.12 T. Moduli for which DFT relaxed the atoms under strain, as here, weren't compared with measurements. In those that were, a learned potential proposed how the atoms shift, which relaxes them less fully, and so gives stiffer values. So this record's method is probably further below measured moduli, on average, than that comparison shows.", "properties": {"density": {"bar": "missed, with an error in a change of 9%, against a bar of 5.5% and 80% for predicting no change", "least_change_taken_as_resolved": "10%"}, "Young's modulus": {"bar": "unchecked", "least_change_taken_as_resolved": "22%"}}}, "atoms_in_the_cell": {"Al": 12, "Ti": 24, "Zr": 62}, "density_g_per_cm3": 5.777, "youngs_modulus_gpa": 78.655, "mean_coordination": 12.224, "mean_bond_length_angstrom": 3.095, "formation_energy_ev_per_atom": -0.005, "bulk_modulus_gpa": 95.417, "shear_modulus_gpa": 28.862, "failures": [], "structure_from_the_learned_potential": {"cubic_cell_side_angstrom": 12.711, "positions_angstrom": {"Al": [[0.46, 11.644, 2.384], [0.104, 4.56, 2.8], [11.965, 3.028, 10.657], [7.034, 10.305, 12.175], [8.294, 2.288, 4.363], [1.157, 0.957, 10.783], [3.575, 7.336, 11.996], [10.943, 9.6, 4.924], [6.38, 7.866, 4.739], [4.877, 5.591, 4.146], [10.111, 4.563, 5.418], [4.093, 2.598, 0.935]], "Ti": [[2.329, 1.76, 5.982], [5.636, 3.028, 5.159], [9.636, 9.078, 7.552], [0.644, 11.332, 8.854], [6.178, 9.792, 2.585], [6.323, 2.607, 12.199], [6.36, 1.089, 9.013], [7.528, 5.021, 4.697], [7.885, 0.431, 11.413], [8.823, 8.435, 3.225], [7.467, 5.149, 0.118], [5.493, 11.956, 10.698], [3.954, 1.605, 11.013], [5.33, 11.326, 7.956], [0.15, 9.47, 7.059], [4.725, 5.42, 1.226], [8.981, 7.327, 5.477], [8.242, 10.934, 1.884], [6.898, 6.518, 2.382], [4.927, 0.77, 6.413], [2.88, 9.523, 8.156], [3.248, 0.777, 8.546], [6.038, 7.838, 0.328], [10.967, 10.003, 9.856]], "Zr": [[0.047, 12.146, 5.281], [0.719, 1.641, 3.181], [11.516, 4.411, 8.063], [8.111, 10.276, 5.272], [3.623, 6.464, 9.025], [9.812, 11.079, 12.286], [6.241, 6.353, 10.446], [3.999, 1.11, 3.547], [1.868, 3.512, 9.181], [10.699, 11.708, 7.266], [9.384, 2.883, 12.157], [5.061, 10.479, 5.247], [7.854, 0.194, 6.65], [11.602, 7.41, 8.997], [0.853, 5.697, 10.844], [11.073, 9.946, 1.95], [9.41, 5.458, 2.546], [0.184, 11.061, 12.073], [10.166, 12.458, 3.677], [1.222, 9.28, 4.383], [9.585, 1.988, 8.899], [11.726, 8.013, 12.198], [1.296, 6.672, 7.514], [2.599, 11.622, 6.352], [5.148, 9.086, 10.181], [2.877, 11.341, 10.506], [6.008, 5.726, 7.04], [7.77, 3.235, 7.028], [6.694, 8.604, 7.571], [3.725, 7.881, 6.024], [8.928, 7.928, 0.553], [1.735, 6.032, 1.034], [7.457, 3.796, 9.927], [8.889, 6.02, 7.936], [1.31, 3.157, 0.167], [8.115, 11.173, 9.305], [8.477, 1.102, 1.508], [11.811, 7.325, 2.744], [10.651, 2.816, 2.798], [5.662, 0.019, 0.908], [2.868, 3.759, 3.226], [10.969, 0.098, 10.336], [11.497, 4.911, 0.335], [4.125, 10.134, 0.21], [9.826, 5.563, 10.784], [10.713, 1.784, 5.943], [4.025, 8.009, 2.612], [1.469, 8.697, 10.418], [6.741, 12.643, 3.784], [2.421, 0.287, 0.696], [0.074, 1.456, 8.003], [1.861, 6.39, 4.189], [3.971, 4.477, 11.424], [11.79, 6.888, 5.801], [4.776, 3.336, 8.576], [0.339, 3.822, 5.544], [11.671, 0.93, 0.597], [8.473, 8.371, 10.265], [1.405, 9.057, 1.168], [3.199, 4.499, 6.352], [3.2, 11.084, 3.005], [6.463, 3.4, 2.391]]}}, "structure_relaxed_by_dft": {"cubic_cell_side_angstrom": 12.701, "positions_angstrom": {"Al": [[0.465, 11.67, 2.327], [0.183, 4.578, 2.764], [11.888, 2.883, 10.627], [7.009, 10.303, 12.257], [8.347, 2.703, 4.302], [1.06, 0.818, 10.738], [3.601, 7.259, 11.879], [10.984, 9.605, 4.953], [6.41, 7.976, 4.713], [4.9, 5.702, 4.176], [10.078, 4.525, 5.437], [4.04, 2.546, 0.982]], "Ti": [[2.332, 1.881, 6.216], [5.591, 3.114, 5.172], [9.808, 9.357, 7.624], [0.581, 11.225, 8.842], [6.38, 9.656, 2.32], [6.232, 2.471, 12.13], [6.256, 1.214, 9.188], [7.518, 5.313, 4.91], [7.915, 0.401, 11.462], [8.898, 8.367, 3.243], [7.433, 5.104, 0.133], [5.447, 11.99, 10.677], [3.772, 1.63, 11.059], [5.225, 11.366, 7.841], [0.217, 9.351, 7.042], [4.678, 5.474, 1.253], [8.94, 7.59, 5.761], [8.266, 11.184, 2.143], [6.937, 6.524, 2.382], [4.915, 0.975, 6.584], [2.911, 9.583, 8.064], [3.19, 0.684, 8.616], [6.062, 7.766, 0.279], [11.107, 9.731, 10.083]], "Zr": [[0.139, 12.374, 5.219], [0.837, 1.702, 3.022], [11.577, 4.323, 8.03], [8.161, 10.357, 5.193], [3.607, 6.392, 8.968], [9.771, 10.995, 12.356], [6.157, 6.348, 10.499], [3.888, 1.168, 3.715], [1.795, 3.417, 9.121], [10.784, 11.757, 7.131], [9.265, 2.86, 12.092], [5.165, 10.602, 4.979], [7.859, 0.071, 6.959], [11.506, 7.26, 8.79], [0.816, 5.558, 10.734], [11.122, 9.898, 1.99], [9.363, 5.278, 2.536], [0.16, 11.024, 12.078], [10.25, 12.49, 3.6], [1.201, 9.368, 4.377], [9.521, 2.011, 8.944], [11.796, 7.826, 12.188], [1.312, 6.667, 7.596], [2.641, 11.688, 6.258], [5.151, 9.098, 10.086], [2.862, 11.198, 10.492], [6.025, 5.88, 7.219], [7.619, 3.128, 7.039], [6.722, 8.839, 7.505], [3.729, 7.986, 5.92], [8.981, 7.862, 0.561], [1.685, 5.952, 0.874], [7.422, 3.888, 9.91], [8.926, 5.83, 7.888], [1.265, 2.971, 0.092], [8.102, 11.031, 9.497], [8.356, 1.272, 1.567], [11.885, 7.281, 2.631], [10.775, 2.771, 2.827], [5.634, 12.65, 1.091], [2.941, 3.833, 3.22], [10.85, 12.561, 10.192], [11.481, 4.751, 0.347], [4.141, 9.993, 0.145], [9.874, 5.509, 10.771], [10.599, 1.744, 5.948], [4.1, 8.088, 2.622], [1.455, 8.586, 10.349], [6.783, 0.327, 4.036], [2.503, 0.211, 0.626], [0.026, 1.328, 8.033], [1.929, 6.47, 4.001], [3.935, 4.401, 11.471], [11.817, 6.808, 5.664], [4.681, 3.347, 8.576], [0.274, 3.767, 5.432], [11.422, 0.807, 0.609], [8.555, 8.153, 10.038], [1.422, 9.009, 1.181], [3.233, 4.63, 6.279], [3.185, 11.09, 2.877], [6.366, 3.456, 2.401]]}}, "run_times": ["tight r²SCAN relaxation in our DFT code, 6 runs (98 to 105 atoms): 39 to 135 s each on 16 vCPUs (AMD EPYC, Intel Xeon).", "r²SCAN relaxations in our DFT code at a strain of each sign, 20 runs (98 to 105 atoms): 56 to 230 s each on 16 vCPUs (AMD EPYC, Intel Xeon)."]}